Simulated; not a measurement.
{"formula": "Na5SnP3", "space_group": "P2_1/c", "property": "effective masses", "method": {"name": "r²SCAN without spin–orbit coupling or phonons, as the bare bands' conductivity masses, averaged over each edge's carriers at 300 K", "program": "The DFT code and BoltzTraP2 26.3.1", "known_error": "In our tests against HSE06 with spin–orbit coupling, r²SCAN's mean masses were 8% off for the electrons of 12 semiconductors and 13% off for the holes of nine, which were mostly too light."}, "notes": ["A carrier's mass is the harmonic mean over directions.", "The distance to the next band is the least at one k-point, among the states within 0.1 eV of the edge.", "The remaining notes are on the crystal's structure and ground state.", "The gap in r²SCAN is typically 20 to 30% too narrow, by our tests."], "structure": {"cell": {"a": 8.275, "b": 7.417, "c": 15.613, "beta": 121.54}, "sites": [["Na", "4e", 0.0037, 0.1611, 0.0817], ["Na", "4e", 0.092, 0.0028, 0.761], ["Na", "4e", 0.2545, 0.5202, 0.0887], ["Na", "4e", 0.3158, 0.6437, 0.7426], ["Na", "4e", 0.41, 0.0383, 0.0883], ["Sn", "4e", 0.3374, 0.1468, 0.4105], ["P", "4e", 0.0604, 0.2334, 0.9175], ["P", "4e", 0.3368, 0.703, 0.9295], ["P", "4e", 0.3597, 0.2441, 0.2633]], "relaxed_in": "r²SCAN", "starting_structure": "a measured one from the Crystallography Open Database"}, "values": {"electron_mass_mₑ": 0.85, "electron_masses_by_direction_mₑ": {"at 3° from the normal to the ab plane": 0.68, "along b": 0.73, "at 3° from a": 1.5}, "electron_density_of_states_mass_mₑ": 2.3, "effective_density_of_conduction_states_at_300_K_per_cm3": 8.8e+19, "conduction_bottom_at": "Γ", "distance_to_the_next_conduction_band_eV": 0.0, "hole_mass_mₑ": 1.2, "hole_masses_by_direction_mₑ": {"along b": 0.54, "at 10° from the normal to the bc plane": 2.4, "at 10° from c": 4.0}, "hole_density_of_states_mass_mₑ": 1.7, "effective_density_of_valence_states_at_300_K_per_cm3": 5.8e+19, "valence_top_at": "Γ", "distance_to_the_next_valence_band_eV": 0.0}, "ground_state": {"method": "r²SCAN", "program": "dft", "energy_above_hull_meV_per_atom": 0, "magnetic_order": "none"}, "run_times": {"this_property": ["r²SCAN single point with band energies, 7 runs (36 atoms, 18 k-points): from 8 s (bands at 1 k-point) to 87 s (bands at 320 k-points) on 16 vCPUs (AMD EPYC), summing to 5.9 min.", "BoltzTraP2, band interpolation and Boltzmann transport (36 atoms, 12 bands, 706 irreducible k-points): 19 s on 4 vCPUs (AMD EPYC).", "Together these used 96 vCPU-minutes."]}}